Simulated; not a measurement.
{"formula": "Co12Zn2P7", "space_group": "P-6", "property": "relaxed structure and formation energy", "method": {"name": "r²SCAN", "program": "dft", "known_error": "On magnetic metals in our tests, it missed measured formation enthalpies by 0.08 eV per atom and volumes by 2% on average. Its competing phases and elements may have used any of our builds. Put on one zero, their energies agreed within 0.13 meV per atom in nine of ten, but about one magnetic run in fifty ended in another state."}, "notes": ["A learned potential took the relaxation's first steps, and DFT finished it. No distortion of lower symmetry was looked for, except any that an order of spins or orbitals brings, so the crystal may be unstable against one.", "The hull is built from a list of measured and predicted phases of these elements, in the same method. Most of those were relaxed by a learned potential and then loosely by DFT, which in a few left the potential's cell as it was.", "In our tests the cohesive energies of 22 transition metals missed by 0.4 eV per atom on average, and a compound carries its elements' errors in proportion.", "The states at the Fermi level are averaged over about 0.1 eV.", "A label such as Co1 counts that element's sites, in the structure's order.", "Our list of phases has no other structure of this formula, so none was compared.", "r²SCAN puts the magnetic metals Cr, Fe and Co too low in energy beside many of their compounds, so one that has been made can seem unstable, most of all where that element is among its competing phases. In our tests, the formation energies of CoSb, Co₂P, Zr₂Co, HfCo₂, FeGe, FeSi and Cr₃Si lay about 0.1 to 0.2 eV per atom above measured ones, but those of Pt's alloys with Cr or Fe (CrPt₃, FePt, FePt₃ and Fe₃Pt) lay about as far below.", "r²SCAN can give a metal moments that are too large, or that the real one lacks, and can choose the wrong order."], "caution": "Some of these results are doubtful; see the notes after them.", "values": {"formation_energy_eV_per_atom": -0.381, "energy_above_hull_meV_per_atom": 42, "cohesive_energy_eV_per_atom": 4.35, "band_gap_eV": 0.0, "states_at_fermi_level_per_eV_per_atom": 0.36, "unenhanced_sommerfeld_coefficient_mJ_per_K2_per_mol_of_atoms": 0.85, "density_g_per_cm3": 7.53, "volume_Å3_per_atom": 11.07, "magnetic_order": "ferromagnetic", "kind_of_order_is_decided_in_this_method": false, "net_moment_μB_per_formula_unit": 2.33, "dimensions_of_bonding": 3, "is_polar": false, "nearest_neighbours_Å": {"Co–P": 2.11, "Co–Zn": 2.72}, "neighbours": {"Co1 and Co3": "4 P at 2.14 to 2.27 Å, 5 Co at 2.50 to 2.65 Å and 2 Zn at 2.72 to 2.75 Å [CoP₄ tetrahedron, angles 95 to 123°]", "Co2": "4 P (1 at 2.11, 2 at 2.18 and 1 at 2.20 Å), 7 Co (2 at 2.50, 1 at 2.59 and 4 at 2.61 Å) and 1 Zn at 3.07 Å [CoP₄ tetrahedron, angles 97 to 117°]", "Co4": "5 P (1 at 2.24, 2 at 2.29 and 2 at 2.52 Å) and 7 Co (4 at 2.61, 2 at 2.62 and 1 at 2.65 Å)", "Zn1": "9 Co (6 at 2.75 and 3 at 3.07 Å) and 6 P at 2.76 Å [ZnP₆ trigonal prism]", "Zn2": "6 Co at 2.72 Å and 6 P at 2.76 Å [ZnP₆ trigonal prism]", "P1": "9 Co (3 at 2.11 and 6 at 2.52 Å)", "P2 and P3": "7 Co at 2.14 to 2.29 Å and 2 Zn at 2.76 Å"}, "shortest_distances_of_other_pairs_Å": {"Zn–Zn": 3.34}, "lowest_mixture_of_other_formulas": [{"formula": "Co2P", "space_group": "Fm-3m", "share_of_atoms": 0.855, "formation_energy_eV_per_atom": -0.455, "structure_is_by_analogy": true}, {"formula": "Zn3P2", "space_group": "P4_2/nmc", "share_of_atoms": 0.121, "formation_energy_eV_per_atom": -0.277, "structure_is_from": "the Materials Project"}, {"formula": "CoZn13", "space_group": "C2/m", "share_of_atoms": 0.024, "formation_energy_eV_per_atom": -0.047, "structure_is_from": "the Materials Project"}], "energy_above_that_mixture_meV_per_atom": 42}, "structure": {"cell": {"a": 8.967, "c": 3.339}, "sites": [["Co", "3j", 0.1164, 0.4105, 0], ["Co", "3j", 0.3951, 0.2097, 0], ["Co", "3k", 0.044, 0.782, 0.5], ["Co", "3k", 0.5345, 0.0914, 0.5], ["Zn", "1a", 0, 0, 0], ["Zn", "1d", "1/3", "2/3", 0.5], ["P", "1e", "2/3", "1/3", 0], ["P", "3j", 0.0708, 0.6272, 0], ["P", "3k", 0.2619, 0.0369, 0.5]], "relaxed_in": "r²SCAN", "before_relaxation": {"source": "a guess, made by putting other elements into another crystal's structure, and relaxing or resizing it with learned potentials", "space_group": "P-6", "cell": {"a": 8.964, "c": 3.347}, "sites": [["Co", "3j", 0.1177, 0.4122, 0], ["Co", "3j", 0.3951, 0.2088, 0], ["Co", "3k", 0.0426, 0.7828, 0.5], ["Co", "3k", 0.5355, 0.0942, 0.5], ["Zn", "1a", 0, 0, 0], ["Zn", "1d", "1/3", "2/3", 0.5], ["P", "1e", "2/3", "1/3", 0], ["P", "3j", 0.0688, 0.6276, 0], ["P", "3k", 0.2636, 0.0366, 0.5]]}}, "notes_on_the_results": {"notes": ["Through their 4 P, Co1 and Co3 each share edges with 5 Co and 3 Zn, and corners with 14 Co (Co–P–Co 95 to 143°) and 2 Zn. Through its 4 P, Co2 shares edges with 7 Co and 1 Zn, and corners with 12 Co (Co–P–Co 100 to 143°) and 4 Zn. Through its 5 P, Co4 shares edges with 11 Co and 1 Zn, and corners with 12 Co (Co–P–Co 118 to 139°) and 4 Zn. Through its 6 P, each Zn shares faces with 2 Zn, edges with 12 Co, and corners with 18 Co.", "The formation energy is relative to ferromagnetic fcc Co (lower in r²SCAN than its usual form), hcp Zn and black P (measured enthalpies usually start from red P or else from white P, which lies higher).", "The Co₂P in the mixture lies 50 meV per atom below a measured form, which is in space group Pnma (COD 9009202).", "The relaxed crystal is itself among the listed phases, one built by analogy with a form of Mg₂Co₁₂P₇.", "The magnetic order is undecided, since the lowest states are too close to rank with confidence."]}, "run_times": {"relaxation_and_ground_state": ["The learned potential PET-OMat, first guess at the structure, which DFT may not use (21 atoms): 13 s on 4 vCPUs (AMD EPYC).", "r²SCAN single point, 2 runs (21 atoms): 23 s (176 k-points, light settings) and 55 s (63 k-points, spin-polarised) on 4 vCPUs (Intel Xeon).", "r²SCAN single point, 11 runs (spin-polarised): from 17 s (21 atoms, 192 k-points, light settings) to 6.2 min (42 atoms, 88 k-points, light settings) on 16 vCPUs, summing to 23 min.", "r²SCAN relaxation, 2 runs (spin-polarised, 5 steps): 51 s (21 atoms, 275 k-points) and 2.8 min (42 atoms, 96 k-points) on 16 vCPUs (Intel Xeon).", "r²SCAN single point with band energies (21 atoms, 540 k-points, bands at 144 k-points, spin-polarised): 2.1 min on 16 vCPUs (Intel Xeon).", "Together these used 7.7 vCPU-hours."]}}